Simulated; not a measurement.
{"formula": "K2S2O6", "space_group": "P321", "property": "band gap", "method": {"name": "HSE06, without phonons or spin–orbit coupling, but for the values that name the coupling", "program": "dft"}, "caution": "The crystal's structure or ground state is in some doubt; see the notes after the results.", "values": {"band_gap_eV": 7.01, "gap_type": "direct", "valence_top_at": "A", "conduction_bottom_at": "A", "least_direct_gap_eV": 7.01, "band_gap_with_spin_orbit_eV": 7.01}, "structure": {"cell": {"a": 9.763, "c": 6.31}, "sites": [["K", "3e", 0.2903, 0, 0], ["K", "3f", 0.616, 0, 0.5], ["S", "2c", 0, 0, 0.3263], ["S", "2d", "1/3", "2/3", 0.1057], ["S", "2d", "1/3", "2/3", 0.7623], ["O", "6g", 0.0259, 0.8703, 0.2658], ["O", "6g", 0.1672, 0.6011, 0.1615], ["O", "6g", 0.3015, 0.7928, 0.7018]], "relaxed_in": "r²SCAN", "starting_structure": "a calculated one from the Materials Project"}, "ground_state": {"method": "r²SCAN", "program": "dft", "energy_above_hull_meV_per_atom": 27, "band_gap_eV": 6.01, "magnetic_order": "none"}, "notes_on_the_results": {"notes": ["Spin–orbit coupling doesn't change the gap in r²SCAN on this structure, and so is taken not to change HSE06's.", "The remaining notes are on the crystal's structure and ground state.", "The crystal's relaxation moved far from the starting structure."], "on_the_method": {"known_error": "In our tests on 19 crystals other than halides to which it gave over 6 eV, HSE06 missed the measured gap, mostly an edge of absorption, by 0.65 eV on average, and was usually too narrow."}}, "run_times": {"this_property": ["HSE06 single point with band energies (30 atoms, 9 k-points, bands at 4 k-points): 45 s on 16 vCPUs (AMD EPYC).", "r²SCAN+SOC single point with band energies (30 atoms, 36 k-points, with a search for the band edges over many further k-points): 75 s on 16 vCPUs (AMD EPYC).", "Together these used 32 vCPU-minutes.", "Of these, the runs added for a study of the band edges with spin–orbit coupling (methods run: r²SCAN+SOC) used 20 vCPU-minutes.", "A calculation may also rest on runs that weren't added for it."]}}